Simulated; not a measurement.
{"formula": "Ca3Mn2Si4O14", "space_group": "C2/c", "property": "band gap and magnetic moments under pressure", "method": {"name": "r²SCAN+U (U = 1.7 eV on Mn), from cells of slightly less and more volume with the shape and atoms relaxed, at 0 K", "program": "dft", "known_error": "In our tests of r²SCAN on nine mostly stiff crystals without moments, the gap's dE/d ln V was on average 1.0 eV from the measured one and its dE/dP 7 meV per GPa, though a soft crystal's error per GPa can be many times that, and those tests say nothing of a magnet's slopes."}, "notes": ["The remaining notes are on the crystal's structure and ground state.", "The measured crystal that matches it was made under high pressure, and may be only metastable at normal pressure.", "In our tests on oxides, the gap in r²SCAN with a U missed measured ones by 0.5 eV on average, and was about as often too wide as too narrow.", "r²SCAN+U can choose the wrong magnetic order, or give one to a crystal that really has none."], "caution": "Some of these results are doubtful; see the notes after them.", "values": {"gap_slope_with_pressure_meV_per_GPa": 8.0, "gap_slope_with_log_volume_eV": -0.78, "least_direct_gap_slope_with_log_volume_eV": -0.65, "log_moment_slope_with_log_volume": 0.09, "hydrostatic_bulk_modulus_GPa": 97.0}, "structure": {"cell": {"a": 16.909, "b": 7.645, "c": 10.04, "beta": 123.01}, "sites": [["Ca", "4e", 0, 0.342, 0.25], ["Ca", "8f", 0.1971, 0.0331, 0.459], ["Mn", "4a", 0, 0, 0], ["Mn", "4e", 0, 0.7859, 0.25], ["Si", "8f", 0.1265, 0.3414, 0.6452], ["Si", "8f", 0.1774, 0.2878, 0.1577], ["O", "8f", 0.0519, 0.4045, 0.6873], ["O", "8f", 0.0659, 0.0385, 0.7177], ["O", "8f", 0.0873, 0.2088, 0.4974], ["O", "8f", 0.1028, 0.1608, 0.0175], ["O", "8f", 0.1666, 0.4903, 0.0924], ["O", "8f", 0.1821, 0.289, 0.321], ["O", "8f", 0.2207, 0.2739, 0.8156]], "relaxed_in": "r²SCAN+U (U = 1.7 eV on Mn)", "starting_structure": "a measured one from the Crystallography Open Database"}, "ground_state": {"method": "r²SCAN+U", "program": "dft", "energy_above_hull_meV_per_atom": 7, "band_gap_eV": 2.24, "magnetic_order": "ferromagnetic", "kind_of_order_is_decided_in_this_method": false}, "notes_on_the_results": {"notes": ["With 2% less and more volume (steps of 0.02 in ln V), and the shape and atoms relaxed, in the same magnetic order, the pressure changes by +2.07 and −1.81 GPa, which is a bulk modulus of 97.0 GPa. Each 1% of volume changes a by 0.41%, b by 0.34% and c by 0.35%, and the angles too.", "The r²SCAN+U gap changes by +16 meV when squeezed and by −15 meV when stretched, so dE/d ln V is −0.78 eV and dE/dP is 8.0 meV per GPa.", "The least direct gap changes by +12 meV when squeezed and by −14 meV when stretched, so its dE/d ln V is −0.65 eV and its dE/dP is 6.7 meV per GPa.", "The integral of the spin density's size, which is 0.37 μB per atom, changes by −0.17% when squeezed and by +0.17% when stretched, so d ln m/d ln V is 0.09. The net moment doesn't change.", "A slope of under 1 eV in the volume is within the method's error, so even its sign is unsure.", "The remaining notes are on the crystal's structure and ground state.", "The magnetic order is undecided, since the lowest states are too close to rank with confidence."]}, "run_times": {"this_property": ["r²SCAN+U relaxation in a fixed cell, 9 runs (46 atoms, 72 k-points, spin-polarised): from 72 s (3 steps) to 2.0 min (5 steps) on 16 vCPUs (AMD EPYC), summing to 15 min.", "r²SCAN+U single point with band energies, 3 runs (46 atoms, 72 k-points, bands at 27 k-points, spin-polarised): 50 to 59 s each on 16 vCPUs (AMD EPYC), summing to 2.7 min.", "Together these used 4.7 vCPU-hours."]}}